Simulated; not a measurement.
{"formula": "Gd3ONSe2", "space_group": "C2/m", "property": "lattice thermal conductivity", "of": {"temperature_K": 300}, "method": {"name": "the phonons' Boltzmann equation with three-phonon, four-phonon and isotope scattering but none by spins, and wave-like tunnelling between branches, on forces from r²SCAN", "program": "The DFT code, phono3py 4.13 and FourPhonon 1.3, with our own scripts for the force constants", "known_error": "In our test of r²SCAN near 300 K on 44 crystals that are bonded in three dimensions, it lay typically 13% above single crystals' measured values and 50% above polycrystals', and one in ten was off by a factor of 2. None of those was a metal or a magnet, or held hydrogen."}, "notes": ["The crystal is taken as perfectly ordered, and any mixing of its elements on one kind of site, as in a solid solution, would usually lower the conductivity, and greatly if their masses differ widely.", "The conductivity is a mean over directions, for the perfect lattice as it is at 0 K, whether or not that survives to this temperature.", "The force constants were fitted to the forces in 50 randomly displaced supercells, with Born charges found by perturbation theory with PBEsol, on the crystal as relaxed in that.", "The forces are those of the antiferromagnetic state that was calculated, at 0 K. Heat that the spins carry is left out, and so is their scattering of phonons. That scattering would lower the lattice's part, above all where the spins are disordered. In our test at 300 K, MnF₂, MnO and MnTe, and NiO and Fe₂O₃ with a U, came out at 0.7 to 1.4 times their measured conductivities, but Cr₂O₃ at 3.4 times.", "The strongest bonds set the cubic forces' share, which says little of a loosely held atom.", "The carriers' medians are weighted by the heat that each mode carries, and that of the free path needn't be the product of the other two. These medians follow whichever modes still carry the heat, so more scattering can raise them.", "Branches are counted from the lowest at each wavevector.", "The phonons' mesh has 630 wavevectors, and a listed mode's share of the heat is that of all its equivalent wavevectors together. The modes nearest Γ also stand for the longer waves that the mesh misses, so their shares, and those of the lowest frequencies, depend on the mesh.", "Tunnelling between branches is in the conductivity, and is left out of the shares of the heat and of the medians.", "An element's sites are numbered in the order in which the structure lists them.", "The heat capacity and the diffusivity too are the vibrations' alone.", "Wavevectors q are in the reciprocal axes of the conventional cell.", "The remaining notes are on the crystal's structure and ground state.", "The gap in r²SCAN is typically 20 to 30% too narrow, by our tests.", "r²SCAN can choose the wrong magnetic order, or give one to a crystal that really has none."], "caution": "The crystal's structure or ground state is in some doubt; see the notes after the results.", "values": {"conductivity_W_per_m_K": 4.0, "conductivity_by_axis_W_per_m_K": {"a": 3.3, "b": 5.8, "c": 3.0}, "principal_conductivities_W_per_m_K": [2.9, 3.4, 5.8], "isotopically_pure_conductivity_W_per_m_K": 4.1, "conductivity_in_100_nm_grains_W_per_m_K": 2.8, "conductivity_by_axis_within_one_100_nm_grain_W_per_m_K": {"a": 2.2, "b": 4.2, "c": 1.8}, "frequency_below_which_heat_is_carried_in_100_nm_grains_cm-1": {"50%": 66, "90%": 158}, "percent_of_heat_by_the_lowest_three_branches_in_100_nm_grains": 47, "lattice_thermal_diffusivity_mm2_per_s": 2.3, "isochoric_heat_capacity_MJ_per_m3_K": 1.72, "heat_carriers": {"median_free_path_nm": 31, "median_speed_km_per_s": 2.1, "median_lifetime_ps": 15, "percent_of_heat_capacity_that_carries_half_the_heat": 1.5}, "frequency_below_which_heat_is_carried_cm-1": {"50%": 49, "90%": 130}, "percent_of_heat_by_frequency_cm-1": {"0 to 20": 10, "20 to 40": 29, "40 to 60": 20, "60 to 80": 13, "80 to 100": 9, "100 to 120": 7, "120 to 140": 3, "140 to 160": 2, "160 to 180": 2, "180 to 200": 1, "over 200": 4}, "percent_of_heat_by_branch": {"1": 21, "2": 23, "3": 17, "4": 5, "5": 3, "6": 3, "7 to 42": 28}, "modes_that_carry_the_most_heat": [{"branch": 3, "at": "q = (0, 1/15, 0)", "equivalent_wavevectors": 2, "frequency_cm-1": 26, "speed_km_per_s": 4.5, "lifetime_ps": 67, "percent_of_heat": 2.7}, {"branch": 3, "at": "q = (0, 0, 1/7)", "equivalent_wavevectors": 2, "frequency_cm-1": 21, "speed_km_per_s": 4.4, "lifetime_ps": 86, "percent_of_heat": 2.6}, {"branch": 2, "at": "q = (0, 1/15, 1/7)", "equivalent_wavevectors": 4, "frequency_cm-1": 18, "speed_km_per_s": 2.5, "lifetime_ps": 120, "percent_of_heat": 2.4}, {"branch": 2, "at": "q = (1/3, 0, −1/7)", "equivalent_wavevectors": 2, "frequency_cm-1": 20, "speed_km_per_s": 2.4, "lifetime_ps": 150, "percent_of_heat": 1.9}, {"branch": 1, "at": "q = (0, 1/15, 1/7)", "equivalent_wavevectors": 4, "frequency_cm-1": 16, "speed_km_per_s": 2.1, "lifetime_ps": 110, "percent_of_heat": 1.6}, {"branch": 1, "at": "q = (0, 1/15, 0)", "equivalent_wavevectors": 2, "frequency_cm-1": 13, "speed_km_per_s": 2.4, "lifetime_ps": 150, "percent_of_heat": 1.6}, {"branch": 1, "at": "q = (1/3, 0, −1/7)", "equivalent_wavevectors": 2, "frequency_cm-1": 17, "speed_km_per_s": 2.5, "lifetime_ps": 99, "percent_of_heat": 1.4}, {"branch": 3, "at": "q = (1/3, 0, 0)", "equivalent_wavevectors": 2, "frequency_cm-1": 32, "speed_km_per_s": 4.2, "lifetime_ps": 29, "percent_of_heat": 1.4}], "heat_capacity_weighted_anharmonic_linewidth_percent_of_frequency": 1.2, "cubic_forces_at_classical_thermal_displacements_percent_of_harmonic": 15, "four_phonon_percent_of_heat_carrying_phonons_scattering": 11, "tunnelling_percent_of_conductivity": 4}, "structure": {"cell": {"a": 15.625, "b": 3.953, "c": 9.8, "beta": 97.49}, "sites": [["Gd", "4i", 0.0448, 0, 0.2611], ["Gd", "4i", 0.1963, 0, 0.6745], ["Gd", "4i", 0.3912, 0, 0.054], ["O", "4i", 0.4647, 0, 0.8608], ["N", "4i", 0.0972, 0, 0.8115], ["Se", "4i", 0.2124, 0, 0.1504], ["Se", "4i", 0.3714, 0, 0.5267]], "relaxed_in": "r²SCAN", "starting_structure": "a calculated one from the Materials Project"}, "ground_state": {"method": "r²SCAN", "program": "dft", "energy_above_hull_meV_per_atom": 1, "magnetic_order": "antiferromagnetic", "kind_of_order_is_decided_in_this_method": false}, "notes_on_the_results": {"notes": ["The direction of the lowest principal value lies 16° from c.", "The conductivity would be 17% higher without four-phonon scattering, and 1% lower in the relaxation-time approximation.", "Our own correction for the longest sound waves, which phono3py's mesh samples poorly, gives 10% of the conductivity.", "The grains' walls are taken to scatter every phonon. The conductivity in grains includes 0.15 W/(m K) of tunnelling, which was calculated again with the walls' scattering added to the modes' widths. The values by axis within one grain include tunnelling.", "Tunnelling isn't calculated again for the mean values without four-phonon scattering and with one isotope of each element, but is held at 0.14 W/(m K).", "By the fitted force constants, the lowest optical mode at Γ is 58 cm⁻¹, moving the atoms mostly along a, with 87% of its kinetic energy on Se (85% on Se2) and 12% on Gd; and the lowest mode of the waves that double the cell, at q = (0, 0, 1/2), is 21 cm⁻¹, moving the atoms mostly along a, with 78% of its kinetic energy on Gd (31% on Gd1 and 27% on Gd3) and 17% on Se (15% on Se1). Under 40 cm⁻¹ the fit can be off by tens of cm⁻¹, and can hide a weak instability. A mode can be low because its atoms are heavy, so these shares needn't show which atom is held most loosely.", "A separate calculation of its harmonic spectrum, by frozen waves, found no imaginary mode at its own wavevectors.", "The remaining notes are on the crystal's structure and ground state.", "The magnetic order is undecided, since the lowest states are too close to rank with confidence."]}, "run_times": {"this_property": ["Drawing of randomly displaced supercells: 2 s on 4 vCPUs (AMD EPYC).", "r²SCAN single point, 54 runs (spin-polarised): from 37 s (84 atoms, 2 k-points) to 2.8 min (140 atoms, 3 k-points) on 16 vCPUs (AMD EPYC), summing to 81 min.", "PBEsol single point (28 atoms, 24 k-points, spin-polarised): 30 s on 4 vCPUs (AMD EPYC).", "PBEsol single point (28 atoms, 80 k-points, spin-polarised): 28 s on 16 vCPUs (AMD EPYC).", "PBEsol relaxation (28 atoms, 24 k-points, spin-polarised, 6 steps): 25 s on 16 vCPUs (AMD EPYC).", "PBEsol single point with band energies, 2 runs (28 atoms, 80 k-points, spin-polarised): 46 s (bands at 5 k-points) and 66 s (bands at 62 k-points) on 16 vCPUs (AMD EPYC).", "PBEsol DFPT permittivity and Born charges with their ground state (28 atoms, 40 k-points, further k-points of its own for the field's response, spin-polarised): 5.1 min on 16 vCPUs (AMD EPYC).", "phono3py and FourPhonon, phonon Boltzmann transport with three-phonon scattering and randomly sampled four-phonon processes, after a fit of force constants to given forces (14 atoms, 630 three-phonon q-points): 6.0 min on 16 vCPUs (AMD EPYC).", "Together these used 25 vCPU-hours."]}}